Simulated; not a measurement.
{"formula": "Mn4ZnC2As", "space_group": "P-6m2", "property": "plasma frequency and Fermi velocity", "method": {"name": "r²SCAN", "program": "The DFT code and BoltzTraP2 26.3.1", "known_error": "In our tests on 28 metals, its plasma frequencies missed the measured ones by 13% in the median and were mostly too high, most of all in the magnets Fe and FeSn, at 1.7 and 2.6 times the measured."}, "notes": ["BoltzTraP2 interpolated the bands from 704 irreducible k-points. The sums over the Fermi surface are at 300 K, without spin–orbit coupling. The plasma frequency is Drude's, unscreened. All electrons are taken to have one mean free path λ, which isn't calculated. Correlations that make electrons heavier are left out.", "These are the figures of the magnetic order that is given, and can change much with that order.", "The remaining notes are on the crystal's structure and ground state.", "r²SCAN can give a metal moments that are too large, or that the real one lacks, and can choose the wrong order."], "caution": "The crystal's structure or ground state is in some doubt; see the notes after the results.", "structure": {"cell": {"a": 2.986, "c": 11.757}, "sites": [["Mn", "2g", 0, 0, 0.348], ["Mn", "2h", "1/3", "2/3", 0.1749], ["Zn", "1a", 0, 0, 0], ["C", "2i", "2/3", "1/3", 0.2524], ["As", "1d", "1/3", "2/3", 0.5]], "relaxed_in": "r²SCAN", "starting_structure": "a calculated one from the Open Quantum Materials Database"}, "values": {"plasma_frequency_eV": 1.92, "rms_fermi_velocity_1e5_m_per_s": 2.41, "resistivity_times_mean_free_path_1e-16_ohm_m2": 34.3, "lowest_plasma_frequency_eV": 0.71, "highest_plasma_frequency_eV": 2.3, "resistivity_times_mean_free_path_along_best_axis_1e-16_ohm_m2": 24.3, "resistivity_times_mean_free_path_along_worst_axis_1e-16_ohm_m2": 188}, "ground_state": {"method": "r²SCAN", "program": "dft", "energy_above_hull_meV_per_atom": 148, "magnetic_order": "antiferromagnetic", "kind_of_order_is_decided_in_this_method": false}, "notes_on_the_results": {"notes": ["The plasma frequency is 2.30 eV in the ab plane and 0.71 along c, with a root mean square of 1.92. On their own k-mesh, these sums have 0.28 states per eV and atom at the Fermi level.", "The resistivity times λ is 24.3 × 10⁻¹⁶ Ω m² in the ab plane and 188 along c, with a harmonic mean of 34.3.", "The remaining notes are on the crystal's structure and ground state.", "The magnetic order is undecided, since the lowest states are too close to rank with confidence.", "Against the structure on which the magnetic orders were first compared, the lowest one's relaxation strains the crystal by up to 2.0% and shifts atoms by up to 0.04 Å."]}, "run_times": {"this_property": ["r²SCAN single point with band energies, 8 runs (16 atoms, 867 k-points, spin-polarised): from 17 s (bands at 60 k-points) to 2.2 min (bands at 320 k-points) on 16 vCPUs, summing to 8.1 min.", "BoltzTraP2, band interpolation and Boltzmann transport, 4 runs (16 atoms, 10 bands): from 5 s (60 irreducible k-points) to 10 s (704 irreducible k-points) on 4 vCPUs (AMD EPYC), summing to 28 s.", "Together these used 2.2 vCPU-hours."]}}